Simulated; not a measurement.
{"series": "The coherent twin boundary on (1 1 1) in zinc-blende ZnS, by free carriers", "what_changes": "the free carriers", "about": "These values are gathered from the members' own records, and the series may have further members that aren't given here. A pair of members is compared in the methods that have both. The methods disagree on it if two put it in opposite orders, each by more than any stated margin, and it's otherwise too close to tell if one is within that margin. Signs are counted likewise. A percentage is null where the mean size is within the margin. Agreement between methods doesn't show that they're right.", "quantities": [{"quantity": "the fault's energy, in mJ/m²", "methods_and_checks": [{"for": ["10×10²⁰ free electrons per cm³", "2×10²⁰ free electrons per cm³", "2×10²⁰ free holes per cm³", "10×10²⁰ free holes per cm³"], "about": "r²SCAN relaxed a member in the DFT code, with plane waves and PAW, and any other functional is a single point on that structure, scaled to its own volume but for HSE06 and TASK. The carriers have a uniform background of opposite charge in place of dopants, in the neutral crystal's lattice. The smearing weakens their binding, and a deep level can draw only on the carriers of this short cell. Against measured intrinsic, I2 and single Shockley faults in 20 semiconductors, the median error was 10% (6 mJ/m²) in r²SCAN, 11% in HSE06, 18% in PBEsol and 29% in LDA. r²SCAN missed by a factor of 1.7 to 4.6 in ZnO, where it was low, and in GaN, InN, BeO, ZnS and ZnSe, where it was high. Other stackings' energies weren't checked. The effect of strain or of carriers hasn't been checked against measurements."}, {"for": ["none"], "about": "r²SCAN relaxed a member in the DFT code, with plane waves and PAW, and any other functional is a single point on that structure, scaled to its own volume but for HSE06 and TASK. Against measured intrinsic, I2 and single Shockley faults in 20 semiconductors, the median error was 10% (6 mJ/m²) in r²SCAN, 11% in HSE06, 18% in PBEsol and 29% in LDA. r²SCAN missed by a factor of 1.7 to 4.6 in ZnO, where it was low, and in GaN, InN, BeO, ZnS and ZnSe, where it was high. Other stackings' energies weren't checked."}], "members": [{"member": "10×10²⁰ free electrons per cm³", "note": "In HSE06 the DFT code warned of excitonic_instability. That is a numerical caution on a cell with little or no gap, and not a finding.", "r2SCAN": 10.7, "HSE06": 7.1, "PBEsol": 10.4, "LDA": 12.1}, {"member": "2×10²⁰ free electrons per cm³", "note": "In HSE06 the DFT code warned of excitonic_instability. That is a numerical caution on a cell with little or no gap, and not a finding.", "r2SCAN": 6.8, "HSE06": 3.3, "PBEsol": 6.9, "LDA": 8.5}, {"member": "none", "r2SCAN": 5.9, "HSE06": 2.5, "PBEsol": 6.0, "LDA": 7.6}, {"member": "2×10²⁰ free holes per cm³", "note": "In HSE06 the DFT code warned of excitonic_instability. That is a numerical caution on a cell with little or no gap, and not a finding.", "r2SCAN": 6.0, "HSE06": 2.4, "PBEsol": 6.1, "LDA": 7.8}, {"member": "10×10²⁰ free holes per cm³", "note": "In HSE06 the DFT code warned of excitonic_instability. That is a numerical caution on a cell with little or no gap, and not a finding.", "r2SCAN": 6.8, "HSE06": 2.8, "PBEsol": 7.0, "LDA": 8.8}], "agreement": {"margin": 2.0, "all methods": {"on_each_member's_sign": {"agree": 5, "disagree": 0}, "on_each_pair's_order": {"agree": 4, "disagree": 0, "too_close_to_tell": 6}}, "HSE06 against r2SCAN": {"on_each_member's_sign": {"agree": 5, "disagree": 0}, "on_each_pair's_order": {"agree": 4, "disagree": 0, "too_close_to_tell": 6}, "mean_difference": -3.62, "mean_absolute_difference_as_percent_of_the_mean_size": 50.0, "mean_absolute_difference_in_changes_between_members_as_percent_of_their_mean_size": 12.5}, "PBEsol against r2SCAN": {"on_each_member's_sign": {"agree": 5, "disagree": 0}, "on_each_pair's_order": {"agree": 4, "disagree": 0, "too_close_to_tell": 6}, "mean_difference": 0.04, "mean_absolute_difference_as_percent_of_the_mean_size": 2.2, "mean_absolute_difference_in_changes_between_members_as_percent_of_their_mean_size": 9.6}, "LDA against r2SCAN": {"on_each_member's_sign": {"agree": 5, "disagree": 0}, "on_each_pair's_order": {"agree": 4, "disagree": 0, "too_close_to_tell": 6}, "mean_difference": 1.72, "mean_absolute_difference_as_percent_of_the_mean_size": 23.8, "mean_absolute_difference_in_changes_between_members_as_percent_of_their_mean_size": 12.5}}}]}